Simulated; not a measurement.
{"formula": "LiCo(SO4)(OH)", "space_group": "P2_1/c", "property": "effective masses", "method": {"name": "r²SCAN+U without spin–orbit coupling or phonons, as the bare bands' conductivity masses, averaged over each edge's carriers at 300 K", "program": "The DFT code and BoltzTraP2 26.3.1"}, "notes": ["A carrier's mass is the harmonic mean over directions.", "The distance to the next band is the least at one k-point, among the states within 0.1 eV of the edge.", "The moments are held in their order, which a real crystal may have lost at 300 K. Another order, even of nearly the same energy, can halve or double a heavy mass.", "Values are capped at 50 mₑ. A heavier mass is only rough, and the interpolation's noise can make it far too light.", "These masses can depend strongly on the U, and with the same U two codes differed by a quarter in one of our tests. Real carriers in such a crystal may hop as small polarons, which are left out.", "Coordinates of k are in the reciprocal axes of the conventional cell.", "The remaining notes are on the crystal's structure and ground state.", "In our tests on oxides, the gap in r²SCAN with a U missed measured ones by 0.5 eV on average, and was about as often too wide as too narrow.", "r²SCAN+U can choose the wrong magnetic order, or give one to a crystal that really has none."], "caution": "Some of these results are doubtful; see the notes after them.", "values": {"electron_mass_mₑ": "over 50", "electron_masses_by_direction_mₑ": {"along b": 48, "along c": "over 50", "normal to the bc plane": "over 50"}, "electron_density_of_states_mass_mₑ": 24, "effective_density_of_conduction_states_at_300_K_per_cm3": 2.9e+21, "conduction_bottom_at": "zone-boundary point k = (0.5, 0.5, 0)", "distance_to_the_next_conduction_band_of_its_spin_eV": 0.04, "hole_mass_mₑ": 7.5, "hole_masses_by_direction_mₑ": {"along c": 4.2, "along b": 6.2, "normal to the bc plane": "over 50"}, "hole_density_of_states_mass_mₑ": 10, "effective_density_of_valence_states_at_300_K_per_cm3": 8e+20, "valence_top_at": "near k = (0.27, 0.34, −0.18)", "distance_to_the_next_valence_band_of_its_spin_eV": 0.1}, "structure": {"cell": {"a": 9.639, "b": 5.414, "c": 7.329, "beta": 110.01}, "sites": [["Li", "4e", 0.0814, 0.0649, 0.3184], ["Co", "4e", 0.4448, 0.2355, 0.377], ["H", "4e", 0.3328, 0.4984, 0.0974], ["S", "4e", 0.2102, 0.5608, 0.5128], ["O", "4e", 0.0942, 0.0815, 0.866], ["O", "4e", 0.1617, 0.6828, 0.0168], ["O", "4e", 0.2404, 0.0551, 0.206], ["O", "4e", 0.349, 0.556, 0.4639], ["O", "4e", 0.4323, 0.0681, 0.6305]], "relaxed_in": "r²SCAN+U (U = 2.3 eV on Co)", "starting_structure": "a measured one from the Crystallography Open Database"}, "ground_state": {"method": "r²SCAN+U", "program": "dft", "energy_above_hull_meV_per_atom": 0, "magnetic_order": "antiferromagnetic"}, "notes_on_the_results": {"notes": ["Electrons, whose edge lies at the zone-boundary point k = (0.5, 0.5, 0): 48.3 mₑ along b, 260 along c and 5000 normal to the bc plane, with a harmonic mean of 120. Their density-of-states mass, with all bands and valleys, is 23.6 mₑ. At the edge's own wavevector, the next band of its spin lies 0.08 eV higher. Among the states within 0.1 eV of the edge, that vertical distance falls to about 0.04 eV.", "The valence band comes within 0.02 eV of its top at a point near k = (0.3, 0.34, −0.17) too.", "Holes, whose edge lies at a point near k = (0.27, 0.34, −0.18): 4.23 mₑ along c, 6.18 along b and 300 normal to the bc plane, with a harmonic mean of 7.47. Their band comes within 0.02 eV of that edge at a point near k = (0.3, 0.34, −0.17). Their density-of-states mass, with all bands and valleys, is 10.0 mₑ. At the edge's own wavevector, the next band of its spin lies 0.29 eV lower. Among the states within 0.1 eV of the edge, that vertical distance falls to about 0.10 eV."], "on_the_method": {"known_error": "We have no test on magnets or on bands as narrow as its electrons' and holes', whose masses depend strongly on the functional and the U, and whose real carriers often hop as small polarons."}}, "run_times": {"this_property": ["r²SCAN+U single point with band energies, 6 runs (36 atoms, 100 k-points, spin-polarised): from 34 s (bands at 1 k-point) to 2.3 min (bands at 320 k-points) on 16 vCPUs (AMD EPYC), summing to 8.6 min.", "BoltzTraP2, band interpolation and Boltzmann transport (36 atoms, 12 bands, 414 irreducible k-points): 7 s on 4 vCPUs (Intel Xeon).", "Together these used 2.3 vCPU-hours."]}}